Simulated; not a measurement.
{"formula": "TaMn5Al4", "space_group": "P4/mmm", "property": "plasma frequency and Fermi velocity", "method": {"name": "r²SCAN", "program": "The DFT code and BoltzTraP2 26.3.1", "known_error": "In our tests on 28 metals, its plasma frequencies missed the measured ones by 13% in the median and were mostly too high, most of all in the magnets Fe and FeSn, at 1.7 and 2.6 times the measured."}, "notes": ["BoltzTraP2 interpolated the bands from 3366 irreducible k-points. The sums over the Fermi surface are at 300 K, without spin–orbit coupling. The plasma frequency is Drude's, unscreened. All electrons are taken to have one mean free path λ, which isn't calculated. Correlations that make electrons heavier are left out.", "These are the figures of the magnetic order that is given, and can change much with that order.", "The remaining notes are on the crystal's structure and ground state.", "r²SCAN can give a metal moments that are too large, or that the real one lacks, and can choose the wrong order.", "r²SCAN's large moments on Mn made several metals' volumes over 5% too large in our tests."], "caution": "The crystal's structure or ground state is in some doubt; see the notes after the results.", "values": {"plasma_frequency_eV": 2.78, "rms_fermi_velocity_1e5_m_per_s": 3.28, "resistivity_times_mean_free_path_1e-16_ohm_m2": 23.1, "lowest_plasma_frequency_eV": 2.08, "highest_plasma_frequency_eV": 3.07, "resistivity_times_mean_free_path_along_best_axis_1e-16_ohm_m2": 18.9, "resistivity_times_mean_free_path_along_worst_axis_1e-16_ohm_m2": 41.6}, "structure": {"cell": {"a": 2.788, "c": 18.601}, "sites": [["Ta", "1a", 0, 0, 0], ["Mn", "1d", 0.5, 0.5, 0.5], ["Mn", "2h", 0.5, 0.5, 0.1106], ["Mn", "2h", 0.5, 0.5, 0.3079], ["Al", "2g", 0, 0, 0.2124], ["Al", "2g", 0, 0, 0.4038]], "relaxed_in": "r²SCAN", "starting_structure": "a calculated one from the Alexandria database"}, "ground_state": {"method": "r²SCAN", "program": "dft", "energy_above_hull_meV_per_atom": 44, "magnetic_order": "antiferromagnetic"}, "notes_on_the_results": {"notes": ["The plasma frequency is 3.07 eV in the ab plane and 2.08 along c, with a root mean square of 2.78. On their own k-mesh, these sums have 0.40 states per eV and atom at the Fermi level.", "The resistivity times λ is 18.9 × 10⁻¹⁶ Ω m² in the ab plane and 41.6 along c, with a harmonic mean of 23.1.", "The remaining notes are on the crystal's structure and ground state.", "The crystal's relaxation moved far from the starting structure."]}, "run_times": {"this_property": ["r²SCAN single point with band energies, 23 runs (20 atoms, 324 k-points, spin-polarised): from 30 s (bands at 49 k-points) to 2.0 min (bands at 320 k-points) on 16 vCPUs (AMD EPYC), summing to 30 min.", "BoltzTraP2, band interpolation and Boltzmann transport, 5 runs (20 atoms): from 6 s (24 bands, 49 irreducible k-points) to 32 s (28 bands, 1,404 irreducible k-points) on 4 vCPUs (AMD EPYC), summing to 61 s.", "BoltzTraP2, band interpolation and Boltzmann transport (20 atoms, 28 bands, 3,366 irreducible k-points): 94 s on 32 vCPUs (AMD EPYC).", "Together these used 8.9 vCPU-hours."]}}